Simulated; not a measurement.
{"material": "amorphous As₃₀Sb₁₅Ga₅Se₅₀", "family": "selector and phase-change alloys", "design": {"base": "Se", "second": "Ga", "second_percent": 5, "third": "Sb", "third_percent": 15, "fourth": "As", "fourth_percent": 30}, "nominal_atomic_percent": {"As": 30.0, "Ga": 5.0, "Sb": 15.0, "Se": 50.0}, "method": "A learned potential (a NEP) cooled 6 melts of about 100 atoms (starting temperature 1200 K) at 0.7 K/ps, under 0.3 GPa, and another, PET-MAD, annealed them. r²SCAN+rVV10 then relaxed each glass's atoms and volume at 0 K. The melts were cooled under a load, which was chosen to bring six trial glasses near their measured densities. So fast a quench leaves more disorder than a real glass has, and the composition may really crystallise or unmix. The cells were relaxed in r²SCAN+rVV10 at one k-point, without spin, first by VASP and then more tightly by our DFT code, which moved a cell's atoms by up to 0.56 Å. The density, the neighbours, the spectrum and HSE06's levels are our DFT code's, of the cells as it left them. The moduli, the formation energy and any dielectric constant are VASP's, of the cells as VASP had left them. A cell counts as relaxed if no force is over 0.15 eV/Å. A learned potential proposes how the ions follow a strain or a field, and directions in which it slides are pinned. That can leave one cell's modulus a fifth too high. The moduli are Voigt's averages, an upper bound. Neighbours are counted within 0.4 Å of the sum of their covalent radii but not across four-membered rings, and their means are over the atoms. The mean bond length averages each kind of bond's median. The formation energy is from the elements' crystals and molecules, whose runs had their own cutoff and k-meshes, with no correction. The electrons' responses are plain r²SCAN's. The spectrum is our DFT code's, of independent electrons on a 2×2×2 mesh, with the empty bands raised by HSE06's shift. Tauc's line is fitted where α is 100,000 to 400,000 per cm. The index is at 1550 nm, from that spectrum alone. The index leaves out the defects' absorption, below the Tauc gap or under 0.25 eV in r²SCAN. From that cut up to the foot of the range of Tauc's fit, or to 0.2 eV above the cut if that is higher, ε₂ is capped by a curve of Tauc's form, (1 − cut/E)², which is scaled to meet the spectrum there, so that ε₂ falls to zero with no step. That shape is a choice. The index's standard error holds the cut and the cap still. A nearly gapless cell's index can be a fifth from the others'. The gap between a cell's HSE06 levels is left out where its gap at Γ in r²SCAN+rVV10 is under 0.25 eV, as such a cell may have a lower state with spin. In plain r²SCAN the mean gap of the cells whose HSE06 gaps are given is 0.77 eV at Γ, but 0.70 eV on the spectrum's mesh, so a gap at Γ can overstate a cell's band gap.", "check_against_measurements": {"summary": "Against measurements on chalcogenide films and glasses, this method's mean error, and its root-mean-square error in a change, were: density 3% low and 4% (32 cases, and 1 with no value); Young's modulus 14% low and 20% (32 cases); index 7% high and 11% (18 cases); dielectric constant κ 4% high and 24% (8 cases, and 2 with no value); Tauc gap 22% low and 29% (27 cases). Over amorphous materials of all sorts, they were 1% high and 2% for 50 bond lengths, and 1% high and 13% for 53 coordination numbers. Between like materials the Tauc gap did no better than predicting no change. There were too few cases to judge dielectric constant κ. No formation energy or thermal conductivity was compared. The check didn't have the cap on the spectrum, or our DFT code's relaxation, spectra and levels, so the errors with those are untested.", "properties": {"density": {"bar": "met", "least_change_taken_as_resolved": "10%"}, "Young's modulus": {"bar": "missed, with an error in a change of 20%, against a bar of 13% and 44% for predicting no change", "least_change_taken_as_resolved": "22%"}, "refractive index": {"bar": "missed, with an error in a change of 11%, against a bar of 3.5% and 22% for predicting no change", "least_change_taken_as_resolved": "13%"}, "mean bond length": {"bar": "missed, with an error in a change of 2.7% among films, against a bar of 2% and 22% for predicting no change", "least_change_taken_as_resolved": "4%"}, "mean coordination number": {"bar": "missed, with an error in a change of 13% (15% among films), against a bar of 10% and 69% for predicting no change", "least_change_taken_as_resolved": "17%"}}, "failed": {"Tauc gap, between like materials": "an error in a change of 29%, against a bar of 9% and 24% for predicting no change"}}, "density_g_per_cm3": {"mean": 4.818, "standard_error": 0.012, "cells": 6}, "youngs_modulus_gpa": null, "refractive_index": {"mean": 3.064, "standard_error": 0.017, "cells": 6}, "tauc_gap_ev": {"mean": 1.347, "standard_error": 0.052, "cells": 6}, "mean_coordination": {"mean": 2.627, "standard_error": 0.008, "cells": 6}, "mean_bond_length_angstrom": {"mean": 2.507, "standard_error": 0.002, "cells": 6}, "formation_energy_ev_per_atom": {"mean": -0.133, "standard_error": 0.004, "cells": 6}, "reuss_lower_bound_on_youngs_modulus_gpa": null, "neighbours": {"As": {"As": {"number": 1.311, "median_distance_angstrom": 2.496}, "Sb": {"number": 0.2, "median_distance_angstrom": 2.704}, "Se": {"number": 1.511, "median_distance_angstrom": 2.414}}, "Ga": {"As": {"number": 0.067, "median_distance_angstrom": 2.462}, "Se": {"number": 3.933, "median_distance_angstrom": 2.418}}, "Sb": {"As": {"number": 0.4, "median_distance_angstrom": 2.704}, "Sb": {"number": 0.022, "median_distance_angstrom": 2.941}, "Se": {"number": 2.678, "median_distance_angstrom": 2.629}}, "Se": {"As": {"number": 0.907, "median_distance_angstrom": 2.414}, "Ga": {"number": 0.393, "median_distance_angstrom": 2.418}, "Sb": {"number": 0.803, "median_distance_angstrom": 2.629}}}, "spectrum": {"note": "Near and below the gap it includes the defect states that so fast a quench leaves. There one cell's transition can dominate, and so coarse a mesh can exaggerate it.", "photon_energy_ev": [0.3, 0.8, 1.3, 1.8, 2.3, 2.8, 3.3, 3.8, 4.3], "epsilon_2": [0.0, 1.721, 1.01, 2.202, 5.339, 8.311, 10.47, 11.579, 11.663]}, "each_cells_hse06_gap_between_levels_at_gamma_ev": [null, 1.099, 0.898, null, 1.399, 1.16], "hse06_shift_of_the_spectrum_ev": 0.385, "each_cells_refractive_index": [3.069, 3.135, 3.019, 3.046, 3.03, 3.084], "notes_on_the_results": {"why_null": "Values of youngs_modulus_gpa and reuss_lower_bound_on_youngs_modulus_gpa that aren't known to be sound are left out.", "remarks": ["Cell 1 gave no response to a field. As VASP had left it, its gap in r²SCAN is under 0.25 eV, which is too narrow for a finite field.", "Cell 3 gave no response to a field. As VASP had left it, its Born charges missed their sum rule by over 0.1 e an atom, as a stalled run's can, and it is left out.", "Cell 4 gave no response to a field. As VASP had left it, its gap in r²SCAN is under 0.25 eV, which is too narrow for a finite field.", "HSE06's highest filled and lowest empty levels at Γ may be a defect's.", "HSE06's shift is how much further apart it puts the six levels on each side of the gap, on average, than r²SCAN does.", "Tauc's line is fitted to the cells' mean r²SCAN spectrum of independent electrons, raised by HSE06's shift, where α is 100,000 to 400,000 cm⁻¹.", "The cells that have a spectrum have a mean density of 4.818 g/cm³.", "The index depends on the place and the shape of its cut. With a linear ramp from 0.2 eV below the cut to 0.2 eV above it, in place of the cap, it would be 3.095."]}, "run_times": ["melt and quench on a learned NEP in LAMMPS, and an anneal on PET-MAD-S 1.6, 6 runs (100 atoms): 1,167 to 1,212 s each on 4 vCPUs (AMD EPYC).", "r²SCAN+rVV10 relaxation in our DFT code, 6 runs (100 atoms): 106 to 225 s each on 8 vCPUs (AMD EPYC, Intel Xeon).", "r²SCAN optical spectrum and HSE06 levels in our DFT code, 6 runs (100 atoms): 108 to 284 s each on 16 vCPUs (AMD EPYC)."]}